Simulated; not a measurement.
{"formula": "C18H14F4I2N2S2", "space_group": "P-1", "property": "band gap", "method": {"name": "HSE06, without phonons or spin–orbit coupling, but for the values that name the coupling", "program": "dft", "known_error": "In our tests on crystals of molecules or rare-gas atoms, HSE06's gap was 2 to 4.6 eV narrower than our G₀W₀'s and 3.8 narrower than one measured band gap, though 0.3 above one edge of absorption."}, "notes": ["The change that spin–orbit coupling makes to the gap is from HSE06 made self-consistent with it.", "Coordinates of k are in the reciprocal axes of the conventional cell."], "values": {"band_gap_eV": 4.42, "gap_type": "indirect", "valence_top_at": "zone-boundary point k = (0, 0, 0.5)", "conduction_bottom_at": "zone-boundary point k = (0.5, 0.5, 0.5)", "least_direct_gap_eV": 4.46, "least_direct_gap_at": "zone-boundary point k = (0, 0.5, 0.5)", "band_gap_with_spin_orbit_eV": 4.43, "least_direct_gap_with_spin_orbit_eV": 4.47}, "structure": {"cell": {"a": 6.742, "b": 7.607, "c": 10.502, "alpha": 80.87, "beta": 79.14, "gamma": 86.14}, "sites": [["C", "2i", 0.1032, 0.4766, 0.4597], ["C", "2i", 0.1931, 0.1653, 0.1777], ["C", "2i", 0.2345, 0.0859, 0.0549], ["C", "2i", 0.2869, 0.8802, 0.9229], ["C", "2i", 0.2927, 0.033, 0.8263], ["C", "2i", 0.3125, 0.7111, 0.885], ["C", "2i", 0.3229, 0.019, 0.6933], ["C", "2i", 0.3424, 0.6973, 0.7528], ["C", "2i", 0.3473, 0.8495, 0.6577], ["H", "2i", 0.0436, 0.1294, 0.2328], ["H", "2i", 0.198, 0.31, 0.1584], ["H", "2i", 0.3035, 0.1138, 0.2395], ["H", "2i", 0.3087, 0.594, 0.9592], ["H", "2i", 0.3244, 0.1366, 0.62], ["H", "2i", 0.3678, 0.8348, 0.555], ["H", "2i", 0.3622, 0.5669, 0.7223], ["N", "2i", 0.2545, 0.9158, 0.05], ["S", "2i", 0.255, 0.2205, 0.9029], ["I", "2i", 0.1815, 0.6695, 0.2818], ["F", "2i", 0.0981, 0.3121, 0.4283], ["F", "2i", 0.2465, 0.4712, 0.535]], "relaxed_in": "r²SCAN+rVV10", "starting_structure": "a measured one from the Crystallography Open Database"}, "ground_state": {"method": "r²SCAN+rVV10", "program": "dft", "energy_above_hull_meV_per_atom": 279, "band_gap_eV": 3.69, "band_gap_with_spin_orbit_eV": 3.69, "magnetic_order": "none"}, "run_times": {"this_property": ["HSE06 single point with band energies, 2 runs (42 atoms, 12 k-points): 19 s (bands at 6 k-points) and 27 s (bands at 3 k-points) on 16 vCPUs.", "HSE06+SOC single point with band energies (42 atoms, 12 k-points, bands at 3 k-points): 3.3 min on 32 vCPUs (Intel Xeon).", "Together these used 2.0 vCPU-hours."]}}